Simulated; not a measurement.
{"what": "the Si 2p, Zr 3d and O 1s XPS lines at a defect", "defect": "a vacancy of O", "place": "0.1 Å into the amorphous Hf₀.₅Zr₀.₅O₂ from interface 3, the second interface of SiO₂ with Hf₀.₅Zr₀.₅O₂", "stack": "Hf₀.₅Zr₀.₅O₂/SiO₂ on Si(001)", "series": ["XPS lines: the O vacancy in a stack of Hf₀.₅Zr₀.₅O₂/SiO₂ on Si(001), by its depth at interface 3, the second interface of SiO₂ with Hf₀.₅Zr₀.₅O₂"], "model": "The clean cell has 289 atoms and is 10.9 × 10.9 Å in the plane. It repeats 16 Å of Si, 6 Å of amorphous SiO₂, 10 Å of amorphous Hf₀.₅Zr₀.₅O₂ and 6 Å of amorphous SiO₂, with no vacuum. The cell is a periodic stack of 16 Å of Si(001), at its own r²SCAN lattice in the plane, and 10 Å of amorphous Hf₀.₅Zr₀.₅O₂, of about 7.5 g/cm³, with 6 Å of amorphous SiO₂ between them on each side. The channel's two faces have 24 Si–O and 4 Si–H bonds, and 2 Si–Si between their own atoms. The film has just enough oxygen to close every shell. The learned potentials NEP89 and PET-MAD melted the film and cooled it over about 160 ps, with restraints that kept the faces' chosen bonds, the layers and a small dipole, and kept it from crystallising. It was chosen from several such quenches for a clean gap and a weak field in the channel, in r²SCAN, as HfO₂/SiO₂ on Si(001), whose elements were then changed. r²SCAN made and undid 12 defects in it, to let it settle, and relaxed its atoms and its period. A real interface has many local structures, and this is only one model.", "method": "XPS binding energies by ΔSCF in VASP 6.6.1, with plane waves to 420 eV and PAW potentials, in the screened hybrid HSE06, the meta-GGA r²SCAN and the GGA PBEsol, each self-consistent. A binding energy is the total energy with one core electron taken from one atom, less the ground state's, with the atoms held. The valence electrons relax about the hole. The hole is spherical and has no spin, and the other core electrons are frozen, so there are no multiplets, spin–orbit splittings, satellites or widths. The structures were relaxed beforehand in our DFT code's HSE06. The runs have the one k-point (¼, ¼, ¼). The electron leaves the cell, and the hole's periodic images are removed by this study's own solution of Komsa and Pasquarello's model, with the layers' calculated optical permittivities. That leaves a lone hole at its nearest interface, with the thick layer on each side going on for ever, and with any layer of under 8.5 Å between them as it is. No layer has free carriers. The defect has the lowest form that a search found near its site, from starts that were built by rule or proposed by learned potentials. It's named as it was built, and its bonds show what it became. Only a few of the added and near atoms have a hole. Most near ones were picked for a bond to an added atom or for the largest change of their potential in our DFT code, so they aren't typical. Each charge has the spin that a search for lower electronic states found in our DFT code, and keeps it with the hole. Of the charges that stayed at the defect, those given are up to three that HSE06 has lowest as the Fermi level crosses the gap of Si, with the one at its top, and the neutral one of a bare O vacancy. None under −4 was tried, and those over +4 only for some impurities and added protons. The defect's own images are removed by that model too, with static permittivities, and its cell is lined up with the clean stack at the far atoms. The PAW files are H, Hf_sv_GW, O, Si_GW and Zr_sv. VASP's warning from BRMIX comes once, as a charged cell's run starts from neutral atoms' densities, and is harmless there. Where mixing didn't settle, a run went on by direct minimisation, and any error from FEXCP is that first try's.", "known_errors": "Against measurements, this study's HSE06 values (r²SCAN's at metals) were off on average by 0.32 eV (28.4%) in 55 shifts of atoms at interfaces or defects (with the right sign in 50 of the 51 of 0.3 eV or more), 0.33 eV (12.1%) in 16 shifts between layers (with the right sign in 16 of the 16 of 0.3 eV or more) and 0.42 eV (42% of a typical shift of 1 eV) in 38 lines counted from another element's or from a metal's Fermi level. Our marks are 25% with nine right signs in ten for each of the first two groups, and 0.5 eV for the third. By those, the first misses. Without GeO₂'s values, whose miss led us to change Ge's PAW file, the first group was 0.29 eV (26.6%) off, and the first misses. 49 more measured values have no calculated one. A measured peak's assignment to a bonding is itself often inferred, and some were measured on another shell, as Ga's and Ge's 3d. Of the shifts in the first two groups, Si's 36 were 0.20 eV (10.8%) off; O's 12 were 0.50 eV (32.1%) off. As a test of the frozen core, HSE06's shifts between gas molecules were set against all-electron ΔSCF in PySCF: Si 2p was, on average over 5 shifts, 0.26 eV (12%) too large; Zr 3d was, in one shift, 0.09 eV (4%) too large; O 1s was, on average over 15 shifts, 0.02 eV (1%) off. In r²SCAN, a cell of twice the area moved six shifts in three clean stacks by up to 0.04 eV (4% of a shift of 1 eV), and a 4 × 4 mesh of k-points by up to 0.01. A shift between two layers includes this model's interface dipole. Its error can only be judged from the band offsets, which have the functional's own error too. In our DFT code's HSE06 its barrier for holes from Si into amorphous SiO₂, as a mean over its interfaces, is 0.60 eV (13%) under the median of 4 laboratories' measurements. Over this study's defects the size checks average 0.02, 0.03 and 0.07 eV at charges 0, ±1 and ±2 (about 9, 3 and 6% of the initial-state changes), though far-reaching forms have none. At ±3 and ±4, where few have one, the correction for the defect's images averages 0.4 eV (25%). No higher charge has one, so those are the least sure. ", "notes": ["A hole and its periodic images can pull an empty level under the filled ones, and the lowest state then has electrons in that level, which sudden photoemission need not put there. Where that happened or was likely, or the run didn't settle, the value is instead that of the state which direct minimisation reaches from the ground state's orbitals, with no empty bands, of which VASP warns. That is so in HSE06, r²SCAN and PBEsol for Zr174 in the clean stack, Zr283 in the clean stack, Zr136 in the clean stack, O270 in the clean stack and Zr250 in the clean stack, and in r²SCAN and PBEsol for O196 in the clean stack, O142 in the clean stack and Si198 in charge 0.", "No value is given where a run didn't converge or gave no result. That is so in HSE06, r²SCAN and PBEsol for Zr250 in charge 0."], "conventions": "A shift is positive where the binding energy is higher, and counts from a layer's mean line in the clean stack: Si 2p from that of the Si, Zr 3d from that of the amorphous Hf₀.₅Zr₀.₅O₂ and O 1s from that of the amorphous SiO₂ between interfaces 1 and 2. A mean line is that of the layer's regular inner atoms, with their mean initial state and the mean screening of up to three of them. A shift's initial-state part is that of the core's Kohn–Sham level in the ground state, and its final-state part is the rest, which comes from how the hole is screened. Each binding energy is calculated as a difference from the same line in a gas, and put on an absolute scale by the measured Si 2p at 107.3 eV in SiH₄ (as given in Ozaki, arXiv:1607.05544, 2016) and O 1s at 539.9 eV in H₂O (as given in Huang, J. Chem. Theory Comput., 20, 7990, 2024). A shift uses no measured value. The valence edge of Si is its bulk's, at the layer's middle in the clean stack, in each functional's own bands, and a crystal's includes spin–orbit coupling. Its distance from this cell's last filled level is our DFT code's, with r²SCAN's for PBEsol. A measurement from the Fermi level is higher by that level's height over the edge. An IAO charge is an atom's charge in our DFT code's intrinsic atomic orbitals, in HSE06, without the hole. Atoms keep their numbers in the clean stack. A depth counts from the plane that divides two layers, which an interface's own atoms can lie on either side of. Interface 1 is the upper (001) face of Si under SiO₂. Interface 2 is the first interface of SiO₂ with Hf₀.₅Zr₀.₅O₂. Interface 3 is the second interface of SiO₂ with Hf₀.₅Zr₀.₅O₂. Interface 4 is the lower (001) face of Si under SiO₂. Added atoms follow the last. A change is an atom's binding energy with the defect, less its own in the clean stack. Places in Å count from the defect's centre, with z across the layers. A size check is what a cell of twice the area, relaxed again, would add to a line's initial-state part, going by the potential at that atom in our DFT code's HSE06. The values don't include it.", "mean_lines_of_the_clean_stack": [{"line": "Si 2p", "layer": "Si", "inner_atoms": 64, "of_which_a_hole_counts_in_the_mean": 1, "shift_eV": "the zero", "Si 2p binding energy from the valence edge of Si, eV": {"HSE06": 99.13, "r²SCAN": 99.28, "PBEsol": 99.59}, "standard_deviation_of_their_initial_state_shifts_in_PBEsol_eV": 0.07, "slope_of_the_layer's_initial_state_shifts_along_z_in_PBEsol_eV_per_nm": 0.03, "part of the line that is screening by the other layers, in the continuum model, eV": 0.02}, {"line": "Si 2p", "layer": "amorphous SiO₂ between interfaces 1 and 2", "inner_atoms": 9, "of_which_a_hole_counts_in_the_mean": 3, "shift_eV": {"HSE06": 3.72, "r²SCAN": 3.81, "PBEsol": 3.43}, "Si 2p binding energy from the valence edge of Si, eV": {"HSE06": 102.85, "r²SCAN": 103.09, "PBEsol": 103.02}, "standard_deviation_of_their_initial_state_shifts_in_PBEsol_eV": 0.22, "slope_of_the_layer's_initial_state_shifts_along_z_in_PBEsol_eV_per_nm": -0.39, "part of the line that is screening by the other layers, in the continuum model, eV": -0.54}, {"line": "O 1s", "layer": "amorphous SiO₂ between interfaces 1 and 2", "inner_atoms": 14, "of_which_a_hole_counts_in_the_mean": 3, "shift_eV": "the zero", "O 1s binding energy from the valence edge of Si, eV": {"HSE06": 531.98, "r²SCAN": 532.29, "PBEsol": 532.45}, "standard_deviation_of_their_initial_state_shifts_in_PBEsol_eV": 0.16, "slope_of_the_layer's_initial_state_shifts_along_z_in_PBEsol_eV_per_nm": -0.39, "part of the line that is screening by the other layers, in the continuum model, eV": -0.53}, {"line": "Zr 3d", "layer": "amorphous Hf₀.₅Zr₀.₅O₂", "inner_atoms": 8, "of_which_a_hole_counts_in_the_mean": 3, "shift_eV": "the zero", "Zr 3d binding energy from the valence edge of Si, less that of gaseous ZrF₄ from the vacuum, eV": {"HSE06": -8.63, "r²SCAN": -8.32, "PBEsol": -8.22}, "standard_deviation_of_their_initial_state_shifts_in_PBEsol_eV": 0.2, "slope_of_the_layer's_initial_state_shifts_along_z_in_PBEsol_eV_per_nm": 0.14, "part of the line that is screening by the other layers, in the continuum model, eV": 0.01}, {"line": "O 1s", "layer": "amorphous Hf₀.₅Zr₀.₅O₂", "inner_atoms": 27, "of_which_a_hole_counts_in_the_mean": 3, "shift_eV": {"HSE06": -1.46, "r²SCAN": -1.52, "PBEsol": -1.44}, "O 1s binding energy from the valence edge of Si, eV": {"HSE06": 530.52, "r²SCAN": 530.77, "PBEsol": 531.01}, "standard_deviation_of_their_initial_state_shifts_in_PBEsol_eV": 0.22, "slope_of_the_layer's_initial_state_shifts_along_z_in_PBEsol_eV_per_nm": 0.14, "part of the line that is screening by the other layers, in the continuum model, eV": 0.01}, {"line": "Si 2p", "layer": "amorphous SiO₂ between interfaces 3 and 4", "inner_atoms": 8, "of_which_a_hole_counts_in_the_mean": 3, "shift_eV": {"HSE06": 3.92, "r²SCAN": 4.01, "PBEsol": 3.6}, "Si 2p binding energy from the valence edge of Si, eV": {"HSE06": 103.05, "r²SCAN": 103.29, "PBEsol": 103.19}, "standard_deviation_of_their_initial_state_shifts_in_PBEsol_eV": 0.53, "slope_of_the_layer's_initial_state_shifts_along_z_in_PBEsol_eV_per_nm": -0.11, "part of the line that is screening by the other layers, in the continuum model, eV": -0.56}, {"line": "O 1s", "layer": "amorphous SiO₂ between interfaces 3 and 4", "inner_atoms": 16, "of_which_a_hole_counts_in_the_mean": 3, "shift_eV": {"HSE06": 0.0, "r²SCAN": -0.01, "PBEsol": -0.03}, "O 1s binding energy from the valence edge of Si, eV": {"HSE06": 531.97, "r²SCAN": 532.28, "PBEsol": 532.43}, "standard_deviation_of_their_initial_state_shifts_in_PBEsol_eV": 0.32, "slope_of_the_layer's_initial_state_shifts_along_z_in_PBEsol_eV_per_nm": -0.11, "part of the line that is screening by the other layers, in the continuum model, eV": -0.56}], "the_same_atoms_in_the_clean_stack": [{"atom": "Si198", "place": "0.9 Å into the amorphous SiO₂ from interface 3", "bonds_angstrom": {"O280": 1.592, "O223": 1.63, "O145": 1.651, "O192": 1.688}, "iao_charge": 1.77, "Si 2p shift, eV": {"HSE06": 3.9, "r²SCAN": 3.96, "PBEsol": 3.55}, "parts_of_PBEsol's_shift_eV": {"initial_state": 1.66, "final_state": 1.89}}, {"atom": "Zr250", "place": "0.8 Å into the amorphous Hf₀.₅Zr₀.₅O₂ from interface 3", "bonds_angstrom": {"O210": 1.969, "O280": 2.012, "O146": 2.112, "O159": 2.208, "O153": 2.231, "O178": 2.253, "O258": 2.541}, "iao_charge": 1.68, "Zr 3d shift, eV": {"HSE06": 0.2, "r²SCAN": 0.21, "PBEsol": 0.2}, "parts_of_PBEsol's_shift_eV": {"initial_state": 0.06, "final_state": 0.14}}, {"atom": "O223", "place": "2.3 Å into the amorphous SiO₂ from interface 3", "bonds_angstrom": {"Si198": 1.63, "Si257": 1.631}, "bond_angles_degrees": [154], "iao_charge": -0.91, "O 1s shift, eV": {"HSE06": 0.09, "r²SCAN": 0.09, "PBEsol": 0.06}, "parts_of_PBEsol's_shift_eV": {"initial_state": 0.12, "final_state": -0.06}}], "with_the_defect": [{"charge": "0", "net_spin_moment_mu_B": 0, "Fermi levels at which our DFT code's HSE06 has it lowest of the charges that stayed at the defect, in eV over the valence edge of Si where that layer comes nearest, in a gap of 1.13 eV": [0.0, 1.13], "place": "0.1 Å into the amorphous Hf₀.₅Zr₀.₅O₂ from interface 3", "atoms_with_a_hole": [{"atom": "Si198", "which": "1.3 Å from the defect's centre", "place": "0.7 Å into the amorphous SiO₂ from interface 3", "bonds_angstrom": {"O223": 1.69, "O145": 1.742, "O192": 1.783, "Zr250": 3.26}, "iao_charge": 0.96, "Si 2p shift, eV": {"HSE06": 2.7, "r²SCAN": 2.7, "PBEsol": 2.47}, "parts_of_PBEsol's_shift_eV": {"initial_state": 1.12, "final_state": 1.35}, "change_eV": {"HSE06": -1.2, "r²SCAN": -1.26, "PBEsol": -1.08}, "parts_of_PBEsol's_change_eV": {"initial_state": -0.53, "final_state": -0.55}, "size_check_eV": 0.03}, {"atom": "Zr250", "which": "2.0 Å from the defect's centre", "place": "0.8 Å into the amorphous Hf₀.₅Zr₀.₅O₂ from interface 3", "bonds_angstrom": {"O210": 1.954, "O146": 2.105, "O153": 2.151, "O159": 2.177, "O178": 2.219, "O258": 2.52, "Si198": 3.26}, "iao_charge": 1.58, "size_check_eV": 0.01}, {"atom": "O223", "which": "2.4 Å from the defect's centre", "place": "2.2 Å into the amorphous SiO₂ from interface 3", "bonds_angstrom": {"Si257": 1.624, "Si198": 1.69}, "bond_angles_degrees": [158], "iao_charge": -0.91, "O 1s shift, eV": {"HSE06": -0.68, "r²SCAN": -0.66, "PBEsol": -0.66}, "parts_of_PBEsol's_shift_eV": {"initial_state": -0.23, "final_state": -0.43}, "change_eV": {"HSE06": -0.77, "r²SCAN": -0.75, "PBEsol": -0.72}, "parts_of_PBEsol's_change_eV": {"initial_state": -0.35, "final_state": -0.37}, "size_check_eV": 0.03}], "near_atoms_angstrom": {"Si198": [-0.59, 0.82, 0.8], "Zr250": [0.84, -1.71, -0.67], "O223": [0.22, 0.84, 2.29], "O145": [-2.33, 0.95, 0.75], "O178": [2.38, -0.23, -1.27], "O192": [-0.57, 2.59, 0.61], "O159": [-1.24, -2.34, -0.83], "O209": [-1.66, -1.63, 1.77], "O146": [0.21, -1.44, -2.66], "O258": [2.68, -1.35, 1.0], "Si181": [-2.27, -2.33, 0.44], "O210": [0.7, -3.25, 0.52], "Si166": [0.63, 3.44, -0.16], "Si222": [3.48, -0.42, -0.11], "O162": [2.11, 2.91, 0.1], "O240": [0.34, 3.29, -1.74], "Si257": [1.44, 1.09, 3.33]}, "PBEsol's initial-state changes of the near atoms' lines, with no hole, eV": {"Si198 2p": -0.53, "Zr250 3d": 0.32, "O223 1s": -0.35, "O145 1s": -0.24, "O178 1s": 0.08, "O192 1s": -0.31, "O159 1s": 0.13, "O209 1s": 0.01, "O146 1s": 0.08, "O258 1s": 0.05, "Si181 2p": -0.02, "O210 1s": 0.2, "Si166 2p": -0.13, "Si222 2p": 0.0, "O162 1s": -0.1, "O240 1s": -0.09, "Si257 2p": -0.16}}], "agreement_of_the_functionals_on_the_changes": {"margin": 0.1, "all methods": {"on_each_atom's_sign": {"agree": 2, "disagree": 0}, "on_each_pair's_order": {"agree": 1, "disagree": 0}}, "r²SCAN against HSE06": {"on_each_atom's_sign": {"agree": 2, "disagree": 0}, "on_each_pair's_order": {"agree": 1, "disagree": 0}, "mean_difference": -0.02, "mean_absolute_difference_as_percent_of_the_mean_size": 4.1, "mean_absolute_difference_in_changes_between_atoms_as_percent_of_their_mean_size": 18.6}, "PBEsol against HSE06": {"on_each_atom's_sign": {"agree": 2, "disagree": 0}, "on_each_pair's_order": {"agree": 1, "disagree": 0}, "mean_difference": 0.085, "mean_absolute_difference_as_percent_of_the_mean_size": 8.6, "mean_absolute_difference_in_changes_between_atoms_as_percent_of_their_mean_size": 16.3}}, "median minutes for one hole on 32 CPUs, with each functional starting from the last one's orbitals": {"PBEsol": 6.4, "r²SCAN": 8.0, "HSE06": 62.6}, "run_times": ["single points of the ground state in VASP, in PBEsol, then r²SCAN, then HSE06, 2 runs (288 to 289 atoms): 4,928 to 6,890 s each on 32 vCPUs (AMD EPYC).", "single points with a core hole in VASP, in PBEsol, then r²SCAN, then HSE06, 20 runs (288 to 289 atoms): 3,311 to 9,223 s each on 32 vCPUs (AMD EPYC, Intel Xeon).", "single points with a core hole and no empty bands in VASP, from PBEsol's ground state, in PBEsol, then r²SCAN, then HSE06, 5 runs (289 atoms): 13,271 to 26,585 s each on 32 vCPUs (AMD EPYC).", "single points with a core hole and no empty bands in VASP, from PBEsol's ground state, in PBEsol, then r²SCAN, 4 runs (288 to 289 atoms): 1,006 to 2,528 s each on 32 vCPUs (AMD EPYC)."]}